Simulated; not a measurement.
{"formula": "TiBe12", "space_group": "I4/mmm", "property": "the elastic constants, and the bulk, shear and Young's moduli", "method": {"name": "small strains, starting from the crystal as relaxed in revPBE+D3", "program": "our DFT code", "run_in": "revPBE+D3", "as_run": ["Our DFT code strained the relaxed crystal, in revPBE+D3."], "in_general": "The cell is strained slightly along each independent direction, its atoms are relaxed, and the elastic constants are read from the stresses, in the ground state's own method and magnetic order. The moduli are Hill's means for a dense polycrystal at 0 K. They say how a perfect crystal gives at first, and nothing of when it yields or breaks. Our DFT code, VASP or ABINIT gives the forces and stresses, and our own scripts fit the constants to them. Outside our DFT code they also relax the atoms, and they correct VASP's stress for its cutoff."}, "notes": ["Our DFT code strained the relaxed crystal, in revPBE+D3."], "structure": {"cell": {"a": 7.088, "c": 4.011}, "sites": [["Ti", "2a", 0, 0, 0], ["Be", "8f", 0.25, 0.25, 0.25], ["Be", "8i", 0.3525, 0, 0], ["Be", "8j", 0.282, 0.5, 0]], "relaxed_in": "revPBE+D3", "starting_structure": "a calculated one from the Materials Project"}, "values": {"bulk_modulus_in_GPa": 145, "shear_modulus_in_GPa": 168, "Young's_modulus_in_GPa": 363}, "notes_on_the_results": {"notes": ["Elastic constants in GPa (atoms relaxed under strains of about 2%, x along a and y in the plane of a and b): C₁₁ = 428, C₁₂ = −12.7, C₁₃ = 29.8, C₃₃ = 354, C₄₄ = 158, C₆₆ = 144.", "A polycrystal, by Hill's mean: bulk modulus 145 GPa, shear modulus 168 GPa, Young's modulus 363 GPa, Poisson's ratio 0.08."]}, "run_times": {"this_calculation": ["Our DFT code, revPBE+D3 relaxation in a fixed cell for the elastic constants, 4 runs (13 atoms, 17×17×17 k-mesh): from 19 s (4 steps) to 46 s (5 steps) on 16 vCPUs, summing to 2.3 min."]}}